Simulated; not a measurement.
{"formula": "MnRuIrSi", "space_group": "F-43m", "property": "Mössbauer parameters", "of": {"nucleus": "193Ir"}, "method": {"name": "r²SCAN", "program": "dft", "known_error": "These runs use the DFT code's usual PAW data, as the ground state did."}, "notes": ["The hyperfine field rests on the calculated magnetic order, leaves out its orbital and dipolar parts, which can be as large, and isn't given as a value. It has hardly been tested at this nucleus, and may be several times off.", "Spin–orbit coupling is left out, which can move the gradients at and beside Ir. In our tests it moved some heavy elements' by next to nothing, and Bi's in Bi₂Se₃ by over half.", "The gradients are those of the magnetic state, whose order, uneven filling of the orbitals or slight distortion can give a site a gradient or an asymmetry that the structure's symmetry forbids.", "A range runs over a site's atoms, which the magnetic state makes differ.", "The remaining notes are on the crystal's structure and ground state.", "r²SCAN can give a metal moments that are too large, or that the real one lacks, and can choose the wrong order."], "caution": "The crystal's structure or ground state is in some doubt; see the notes after the results.", "values": {"sites": {"Ir": {"isomer_shift_mm_per_s": {"from": -0.46, "to": -0.3}, "quadrupole_splitting_mm_per_s": {"from": -0.07, "to": 0.45}, "Vzz_1e21_V_per_m2": {"from": -0.47, "to": 2.91}, "asymmetry": 0, "Vzz_axis": "along ⟨111⟩ (along its bonds to Mn and Si)", "contact_hyperfine_field_T": null}}}, "structure": {"cell": {"a": 5.933}, "sites": [["Mn", "4a", 0, 0, 0], ["Ru", "4c", 0.25, 0.25, 0.25], ["Ir", "4d", 0.75, 0.75, 0.75], ["Si", "4b", 0.5, 0.5, 0.5]], "relaxed_in": "r²SCAN", "starting_structure": "a calculated one from the Alexandria database"}, "ground_state": {"method": "r²SCAN", "program": "dft", "energy_above_hull_meV_per_atom": 10, "magnetic_order": "antiferromagnetic"}, "notes_on_the_results": {"notes": ["The parameters are for atoms at rest. Velocities are for the γ ray of 73 keV. The splitting has the sign of eQVzz, for the ground level's tabulated quadrupole moment Q of +751 mb (Stone, IAEA, INDC(NDS)-0833, 2021).", "At Ir, a coarser mesh of k-points changes the quadrupole splitting by 0.03 mm/s.", "At Ir the calculation gives a contact hyperfine field of size 26.6 to 79.0 T.", "By Löwdin's projections in the DFT code, Ir's d orbitals hold 8.12 electrons, and dxy + dx²−y² − (dxz + dyz)/2 − dz² is +0.02, with z along the axis of Vzz. These counts move charge from anions to cations, so they compare only between sites with like neighbours, and to about 0.03 electron. A positive imbalance makes Vzz more positive, but uneven p orbitals, which aren't counted, often outweigh it.", "The isomer shift is against Ir metal, from the density at the nucleus by a straight line that is fitted to the measured shifts of 7 sites. So few sites make the known error itself unsure, and five of them are complex ions, which we calculated in salts of our own choice.", "The structure's symmetry would allow no gradient at Ir, but the magnetic order, or a distortion too slight to be shown, breaks that symmetry.", "The remaining notes are on the crystal's structure and ground state.", "In its magnetic order, a distortion strains the crystal by up to 0.2% and shifts atoms by up to 0.03 Å, which is averaged out in the structure that is given."]}, "run_times": {"this_property": ["r²SCAN single point with electric field gradients (16 atoms, 1,024 k-points, spin-polarised): 3.1 min on 16 vCPUs (Intel Xeon).", "r²SCAN single point with electric field gradients on a coarser k-mesh as a check (16 atoms, 432 k-points, spin-polarised): 71 s on 4 vCPUs (Intel Xeon).", "r²SCAN single point (16 atoms, 1,024 k-points, spin-polarised): 71 s on 16 vCPUs (AMD EPYC).", "Together these used 74 vCPU-minutes."]}}